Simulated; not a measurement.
{"formula": "AgCd(SO4)2", "space_group": "C2/m", "property": "a calculation that gave no result", "of": {"calculation": "magnetocrystalline anisotropy", "settings": {"functional": "r2SCAN", "self-consistent": false}}, "method": {"name": "magnetocrystalline anisotropy, for the crystal as relaxed in r²SCAN", "program": "dft"}, "notes": ["The remaining notes are on the crystal's structure and ground state.", "r²SCAN can choose the wrong magnetic order, or give one to a crystal that really has none."], "caution": "The crystal's structure or ground state is in some doubt; see the notes after the results.", "structure": {"cell": {"a": 8.212, "b": 5.423, "c": 7.183, "beta": 94.28}, "sites": [["Ag", "2a", 0, 0, 0], ["Cd", "2c", 0, 0, 0.5], ["S", "4i", 0.3536, 0, 0.2522], ["O", "4i", 0.2541, 0, 0.0714], ["O", "4i", 0.2576, 0, 0.4153], ["O", "8j", 0.0403, 0.2764, 0.7429]], "relaxed_in": "r²SCAN", "starting_structure": "a calculated one, made by putting other elements into a structure from the Materials Project or the Crystallography Open Database and relaxing it with the learned potential PET-OMat"}, "ground_state": {"method": "r²SCAN", "program": "dft", "energy_above_hull_meV_per_atom": 12, "magnetic_order": "antiferromagnetic"}, "notes_on_the_results": {"notes": ["The anisotropy is not settled, since second variation couldn't be solved, and self-consistent runs alone aren't made for an order of so low a symmetry. The finest k-mesh has 48 points, with a smearing of 0.05 eV.", "The remaining notes are on the crystal's structure and ground state.", "Without a U, the gap in r²SCAN of a compound with moments on an open d shell can be several times too narrow."]}, "run_times": {"this_calculation": ["r²SCAN single point with force-theorem magnetic anisotropy, stopped by an error (24 atoms, 48 k-points, spin-polarised): 75 s on 16 vCPUs (Intel Xeon).", "r²SCAN single point (24 atoms, 48 k-points, spin-polarised): 51 s on 16 vCPUs (Intel Xeon).", "pymatgen, Ewald sums of magnetic dipoles: 1 s on 4 vCPUs (AMD EPYC).", "Together these used 34 vCPU-minutes."]}}